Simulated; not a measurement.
{"formula": "Y3IrGa3", "space_group": "C2/m", "property": "surface energy and work function", "of": {"face": "(0 0 1)", "termination": "Ga, with Ir at 0.85 Å beneath it as cut"}, "method": {"name": "r²SCAN on a slab", "program": "dft", "known_error": "In our r²SCAN tests, work functions were 0.2 eV too low on average and up to 0.7 (37 faces of 16 crystals), and five elements' mean surface energies within 21% of measurement; compounds' are untested."}, "notes": ["The surface stress is rough: in our test on one face of a metal, it went from 0.8 to 1.9 N/m with the mesh and the thickness.", "The slab is bare and stoichiometric. A learned potential (PET-OMat) chose its cut and starting positions, from which r²SCAN relaxed it. A reconstruction may have been missed, and no other thickness was tried.", "The values leave out spin–orbit coupling."], "values": {"surface_energy_J_per_m2": 1.3, "work_function_eV": 4.05, "tensile_surface_stress_averaged_over_directions_N_per_m": 2.2, "outer_atoms_move_out_from_slab_middle_A": {"Ga": 0.03}}, "structure": {"cell": {"a": 10.829, "b": 4.282, "c": 14.052, "beta": 109.67}, "sites": [["Y", "4i", 0.028, 0, 0.3825], ["Y", "4i", 0.1051, 0, 0.922], ["Y", "4i", 0.2373, 0, 0.238], ["Ir", "4i", 0.2537, 0, 0.6014], ["Ga", "4i", 0.3616, 0, 0.4625], ["Ga", "4i", 0.3923, 0, 0.9241], ["Ga", "4i", 0.4666, 0, 0.7658]], "relaxed_in": "r²SCAN", "starting_structure": "a calculated one from the Alexandria database", "slab": {"atoms": 14, "thickness_A": 13.2, "surface_cell": {"a": 4.28, "b": 5.82, "gamma": 68.4}}}, "ground_state": {"method": "r²SCAN", "program": "dft", "energy_above_hull_meV_per_atom": 12, "magnetic_order": "none"}, "notes_on_the_results": {"notes": ["The cut breaks 17.3 Y–Ga (3.00 Å), 8.6 Ir–Ga (2.59 Å), 8.6 Y–Ir (3.22 Å), 4.3 Ga–Ga (2.82 Å) and 4.3 Y–Y (3.55 Å) bonds per nm², for the two new faces together."]}, "run_times": {"this_property": ["The learned potential PET-OMat, first guess at the structure, which DFT may not use (14 atoms): 11 s on 4 vCPUs (AMD EPYC).", "The learned potential PET-OMat, screening and relaxations of candidate slabs, 3 runs (at most 112 atoms): from 44 s (1 face) to 4.8 min (16 faces) on 16 vCPUs, summing to 6.5 min.", "r²SCAN relaxation in a fixed cell, 3 runs (cell with vacuum): from 22 s (14 atoms, 81 k-points, 7 steps) to 3.2 min (70 atoms, 12 k-points, 8 steps) on 16 vCPUs (Intel Xeon), summing to 4.9 min.", "r²SCAN single point, 6 runs: from 31 s (14 atoms, 169 k-points, cell with vacuum) to 2.3 min (14 atoms, 620 k-points) on 16 vCPUs (Intel Xeon), summing to 7.2 min.", "Together these used 5.0 vCPU-hours.", "These runs were for 3 cuts of its faces together."]}}